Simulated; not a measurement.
{"formula": "CuGaCrO4", "space_group": "C222_1", "property": "magnetic ground state among collinear orders", "method": {"name": "r²SCAN+U (U = 3 eV on Cu and 1 eV on Cr)", "program": "dft", "known_error": "On oxides and halides with a U in our tests, it told rightly whether a magnet has a net moment or is an antiferromagnet in 158 of 184, missed measured ordered moments by 0.3 μB on average, and gave an order to 10 of 11 that really have none. Its competing phases and elements may have used any of our builds. Put on one zero, their energies agreed within 0.13 meV per atom in nine of ten, but about one magnetic run in fifty ended in another state."}, "notes": ["The moments are spins alone, and a site's is that within a sphere whose radius is about 0.4 of its atom's shortest bond.", "A label such as O3 counts that element's sites, in the structure's order.", "In our tests on ten oxides and oxychlorides of divalent Cu, the gap in r²SCAN with a U missed measured ones by 0.4 eV on average, and was from 1.0 too narrow to 0.4 too wide.", "With a U, an order of the d orbitals can distort a crystal far more than it really does."], "caution": "Some of these results are doubtful; see the notes after them.", "values": {"magnetic_order": "antiferromagnetic", "kind_of_order_is_decided_in_this_method": true, "net_moment_μB_per_formula_unit": 0.0, "site_moments_μB": {"Cu": [0.72, -0.72], "Cr": [2.41, -2.41], "O3": [0.07, -0.07, 0.04, -0.04], "O1": [0.12, -0.12], "O4": [0.06, -0.06]}, "list_of_orders_from_another_structure_or_filling": [{"order": "spins opposed in half of the Cr–Cu pairs at 2.90 Å, half of the Cu–Cu pairs at 2.92 Å, all of the Cr–Cu pairs at 2.97 Å and half of the Cr–Cr pairs at 2.98 Å", "energy_meV_per_magnetic_atom": -12.3}, {"order": "spins opposed in half of the Cr–Cu pairs at 2.90 Å, none of the Cu–Cu pairs at 2.92 Å, half of the Cr–Cu pairs at 2.97 Å and all of the Cr–Cr pairs at 2.98 Å", "energy_meV_per_magnetic_atom": -11.1}, {"order": "spins opposed in half of the Cr–Cu pairs at 2.90 Å, half of the Cu–Cu pairs at 2.92 Å, half of the Cr–Cu pairs at 2.97 Å and none of the Cr–Cr pairs at 2.98 Å", "energy_meV_per_magnetic_atom": -7.6}, {"order": "the ground state's order (spins opposed in half of the Cr–Cu pairs at 2.90 Å, half of the Cu–Cu pairs at 2.92 Å, half of the Cr–Cu pairs at 2.97 Å and all of the Cr–Cr pairs at 2.98 Å)", "energy_meV_per_magnetic_atom": -5.5}, {"order": "Cr opposed to Cu (spins opposed in all of the Cr–Cu pairs at 2.90 Å, none of the Cu–Cu pairs at 2.92 Å, all of the Cr–Cu pairs at 2.97 Å and none of the Cr–Cr pairs at 2.98 Å)", "energy_meV_per_magnetic_atom": -3.3}, {"order": "parallel spins", "energy_meV_per_magnetic_atom": 0}]}, "structure": {"cell": {"a": 8.125, "b": 8.561, "c": 8.22}, "sites": [["Cu", "8c", 0.1218, 0.1236, 0.1231], ["Ga", "4a", 0.7561, 0, 0], ["Ga", "4b", 0, 0.7381, 0.25], ["Cr", "8c", 0.1271, 0.3752, 0.3737], ["O", "8c", 0.1173, 0.1389, 0.374], ["O", "8c", 0.1179, 0.3875, 0.1357], ["O", "8c", 0.132, 0.1374, 0.8779], ["O", "8c", 0.1344, 0.3888, 0.6166]], "relaxed_in": "r²SCAN+U (U = 3 eV on Cu and 1 eV on Cr)", "starting_structure": "a calculated one from the Open Quantum Materials Database"}, "ground_state": {"method": "r²SCAN+U", "program": "dft", "energy_above_hull_meV_per_atom": 13}, "notes_on_the_results": {"notes": ["By their coarse meshes of k-points, the list's energies can be several meV off.", "The runs in the list of orders had another structure, spin state or filling of the orbitals than the ground state, so their energies don't measure the coupling of its spins.", "With no atom moved, an order that alternates from cell to cell lies 1.5 meV per Cu or Cr atom lower than the order that the search found.", "The crystal's relaxation began in space group P4_122 with 28 atoms in the primitive cell, and didn't keep that symmetry.", "Spins are parallel out to 2.88 Å, and opposed in half of the Cr–Cu pairs at 2.89 Å and in all of the Cr–Cr pairs at 2.90 Å.", "This is the lowest state found from 14 collinear starts. The list's distances and energies, per Cu or Cr atom, are from rougher runs with fewer k-points, on the structure to which parallel spins first relaxed. With the two compared states relaxed and with the full k-points, this state lies 10.3 meV per Cu or Cr atom below parallel spins. The order that is lowest in the list ends 4.0 meV per Cu or Cr atom above this one. The list leaves out further states, from −6.2 up.", "Parallel spins gain 31 meV per Cu or Cr atom by a distortion that changes the crystal's symmetry, to which an opposed order led, and the comparison allows for that.", "The electrons with a U may settle in several states, and this is the lowest that a search found in this cell. The orbitals with a U have less symmetry than the starting structure, and the atoms were free to follow."]}}